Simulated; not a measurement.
{"formula": "MgTiMoO6", "space_group": "P4_2nm", "property": "spin–orbit splittings at the band edges", "method": {"name": "r²SCAN with spin–orbit coupling", "program": "dft", "known_error": "In our tests on 11 semiconductors with no atom heavier than tellurium, r²SCAN's split-off energies were typically 5% under the measured ones (in Carrier and Wei, arXiv:cond-mat/0403409), while its gaps are usually too narrow, and its spin splittings have had only one test against measurement (Sakano et al., arXiv:1205.3005)."}, "notes": ["The bands, and so the gap, were made self-consistent with spin–orbit coupling, with no atom moved.", "Coordinates of k are in the reciprocal axes of the conventional cell.", "The remaining notes are on the crystal's structure and ground state.", "The gap in r²SCAN is typically 20 to 30% too narrow, by our tests."], "values": {"r²SCAN_gap_without_the_coupling_eV": 1.68, "r²SCAN_gap_with_the_coupling_eV": 1.67, "valence_top_at": "Γ", "conduction_bottom_at": "near k = (0.25, 0, 0)", "valence_spin_splitting_meV": 0, "valence_spin_splitting_coefficient_α_eV_Å": "under 0.05", "conduction_spin_splitting_meV": 18}, "structure": {"cell": {"a": 4.651, "c": 8.913}, "sites": [["Mg", "2a", 0, 0, 0], ["Ti", "2a", 0, 0, 0.3303], ["Mo", "2a", 0, 0, 0.6665], ["O", "4c", 0.1876, 0.1876, 0.5017], ["O", "4c", 0.2017, 0.2017, 0.8175], ["O", "4c", 0.2065, 0.2065, 0.1747]], "relaxed_in": "r²SCAN", "starting_structure": "a calculated one from the Alexandria database"}, "ground_state": {"method": "r²SCAN", "program": "dft", "energy_above_hull_meV_per_atom": 78, "magnetic_order": "none"}, "notes_on_the_results": {"notes": ["Without the coupling, neither edge is a threefold level that lies clear of the other bands, so no split-off energy is given.", "Spins at the valence edge: the band's two branches lie within 1 meV of each other. Near Γ they have no splitting that is linear in k, or one with a coefficient under 0.05 eV Å.", "Spins at the conduction edge: the band's two branches lie 18 meV apart. The edge is a valley away from the k-points at which time reversal makes them meet, so it has no linear coefficient. Of such points the band comes nearest to the edge at Γ, 29 meV higher, near which its branches part by 2αk, with α of 0.05 eV Å across [0 0 1] and next to nothing along it."]}, "run_times": {"this_property": ["r²SCAN+SOC single point with band energies (18 atoms, 75 k-points, with a search for the band edges over many further k-points): 28 s on 16 vCPUs (AMD EPYC)."]}}